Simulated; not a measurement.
{"formula": "LiUBrF4", "space_group": "C2/m", "property": "magnetic ground state among collinear orders", "method": {"name": "r²SCAN+U (U = 1 eV on uranium)", "program": "dft", "known_error": "On oxides and halides of Ce and uranium we have tested it on only two measured magnets, which are too few to give its error."}, "notes": ["The moments are spins alone, and a site's is that within a sphere whose radius is about 0.4 of its atom's shortest bond.", "The values with spin–orbit coupling rest on a further run, with no atom moved and the spins started along c. All the others leave it out. A small change in an actinide's spin doesn't show that the coupling matters little.", "The moments on uranium are the spins alone, without the orbital moment, which opposes the spin and is usually as large or larger. The real moments on uranium, and their order, may be quite different, or they may vanish.", "In our tests on UO₂, CeO₂ and CeF₃, the gap in r²SCAN+U was about 1 to 3 eV too narrow (against the measured gaps in Chen and Kaltsoyannis, J. Phys. Chem. C 126, 11426, 2022; Lukens et al., Chemical Science, 2023; and Itoh et al., Journal of Luminescence, 2009)."], "caution": "Some of these results are doubtful; see the notes after them.", "values": {"magnetic_order": "antiferromagnetic", "kind_of_order_is_decided_in_this_method": true, "net_moment_μB_per_formula_unit": 0.0, "site_moments_μB": {"U": [1.63, -1.63]}, "with_spin_orbit": {"sizes_of_spin_moments_μB": {"U": 1.52}}, "without_it_on_the_same_k_points": {"sizes_of_spin_moments_μB": {"U": 1.63}}, "list_of_orders": [{"order": "the ground state's order (spins opposed in all of the U–U pairs at 4.04 Å, all at 4.80 Å, all at 6.27 Å, all at 6.34 Å and none at 6.37 Å)", "energy_meV_per_magnetic_atom": -0.8}, {"order": "spins opposed in all of the U–U pairs at 4.04 Å, all at 4.80 Å, none at 6.27 Å, none at 6.34 Å and none at 6.37 Å", "energy_meV_per_magnetic_atom": -0.8}, {"order": "spins opposed in all of the U–U pairs at 4.04 Å, none at 4.80 Å, all at 6.27 Å, none at 6.34 Å and all at 6.37 Å", "energy_meV_per_magnetic_atom": -0.8}, {"order": "spins opposed in all of the U–U pairs at 4.04 Å, none at 4.80 Å, none at 6.27 Å, all at 6.34 Å and all at 6.37 Å", "energy_meV_per_magnetic_atom": -0.7}, {"order": "parallel spins", "energy_meV_per_magnetic_atom": 0}]}, "structure": {"cell": {"a": 10.553, "b": 7.135, "c": 7.034, "beta": 107.78}, "sites": [["Li", "4i", 0.1316, 0, 0.2767], ["U", "4i", 0.2618, 0, 0.8717], ["Br", "4i", 0.4951, 0, 0.246], ["F", "4i", 0.0524, 0, 0.8165], ["F", "4i", 0.194, 0, 0.549], ["F", "8j", 0.2088, 0.1878, 0.1415]], "relaxed_in": "r²SCAN+U (U = 1 eV on uranium)", "starting_structure": "a calculated one from the Alexandria database"}, "ground_state": {"method": "r²SCAN+U", "program": "dft", "energy_above_hull_meV_per_atom": 35}, "notes_on_the_results": {"notes": ["By their coarse meshes of k-points, the list's energies can be several meV off.", "The lowest orders that were compared lie within 1 meV per magnetic atom of each other, so in this method the crystal would order only below about 10 K, if at all, unless other pairs of spins couple more strongly.", "Spins are opposed in all of the U–U pairs at 4.04 Å and in all at 4.80 Å. The spins form alternating (110) layers, 2.8 to 3.0 Å apart.", "This is the lowest state found from 13 collinear starts. The list's distances and energies, per U, are from rougher runs with fewer k-points, on the structure relaxed from parallel spins. With the full k-points, and relaxed only where that promised a gain, this state lies 0.9 meV per U below parallel spins. Relaxing this order promised next to no gain, so its structure is the one to which the parallel start relaxed. The list leaves out further states, from −0.4 up.", "The electrons with a U may settle in several states, and this is the lowest that a search found in this cell."]}}